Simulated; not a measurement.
{"formula": "BiSb3Se6", "space_group": "P2_1/m", "property": "electronic permittivity and Born charges", "method": {"name": "HSE06 perturbation theory, with the ions held, on the structure from r²SCAN+rVV10", "program": "dft", "known_error": "In our tests of HSE06 on 19 crystals without moments, the electronic permittivity was typically 2% from the measured one, and at worst 35% too low."}, "notes": ["The indices and the reflectance, at normal incidence, hold well below the gap and above the vibrations, and the polarisability is by Clausius and Mossotti's relation. A single permittivity is a mean over directions, and the single index and the reflectance follow from the mean electronic permittivity. The principal indices are listed lowest first, and the birefringence is their spread.", "Tensors have x along a and y in the plane of a and b, and a Born tensor is that of the atom at its site's listed position, with a row for each direction of the field. An element's sites are numbered in the structure's order.", "The structure's stability wasn't tested in HSE06.", "The remaining notes are on the crystal's structure and ground state.", "The ground state's band edges weren't searched for again with spin–orbit coupling, so its gap with that may be too wide. The ground state's two gaps alone don't show whether spin–orbit coupling has inverted the bands.", "Without spin–orbit coupling, the gap in r²SCAN+rVV10 of a compound of Pb, Bi or Po can be far wider than the real one, as it is in PbTe and Bi₂Te₃.", "With spin–orbit coupling a gap in r²SCAN+rVV10 is usually too narrow, unless the bands are inverted, so it needn't be nearer the real one than the gap without."], "caution": "Some of these results are doubtful; see the notes after them.", "values": {"electronic_permittivity": 14.6, "refractive_index": 3.83, "principal_refractive_indices": [3.33, 3.982, 4.117], "birefringence": 0.787, "reflectance_below_the_gap": 0.343, "electronic_polarisability_Å3_per_formula_unit": 55.6, "electronic_permittivity_tensor": [[15.0, 0, 1.9], [0, 17.0, 0], [1.9, 0, 12.0]], "born_charges_e": [{"site": "Bi", "mean": 6.1, "tensor": [[8.02, 0, -0.93], [0, 6.68, 0], [0.22, 0, 3.6]]}, {"site": "Sb1", "mean": 5.3, "tensor": [[6.26, 0, 1.82], [0, 6.76, 0], [2.55, 0, 2.87]]}, {"site": "Sb2", "mean": 4.58, "tensor": [[3.99, 0, 0.49], [0, 6.11, 0], [0.23, 0, 3.65]]}, {"site": "Sb3", "mean": 3.92, "tensor": [[3.35, 0, 1.29], [0, 5.13, 0], [0.94, 0, 3.29]]}, {"site": "Se1", "mean": -2.78, "tensor": [[-3.66, 0, 0.26], [0, -3.33, 0], [-0.61, 0, -1.34]]}, {"site": "Se2", "mean": -2.88, "tensor": [[-3.38, 0, 0.75], [0, -4.1, 0], [0.01, 0, -1.17]]}, {"site": "Se3", "mean": -3.49, "tensor": [[-3.48, 0, -0.78], [0, -4.09, 0], [-0.77, 0, -2.89]]}, {"site": "Se4", "mean": -3.71, "tensor": [[-4.67, 0, -0.74], [0, -4.1, 0], [-0.89, 0, -2.37]]}, {"site": "Se5", "mean": -3.07, "tensor": [[-2.49, 0, -0.97], [0, -3.68, 0], [-0.98, 0, -3.02]]}, {"site": "Se6", "mean": -3.98, "tensor": [[-3.94, 0, -1.2], [0, -5.37, 0], [-0.7, 0, -2.62]]}]}, "structure": {"cell": {"a": 11.912, "b": 4.034, "c": 12.282, "beta": 105.68}, "sites": [["Bi", "2e", 0.1757, 0.25, 0.4963], ["Sb", "2e", 0.3521, 0.25, 0.9323], ["Sb", "2e", 0.5865, 0.25, 0.6448], ["Sb", "2e", 0.9426, 0.25, 0.1678], ["Se", "2e", 0.1313, 0.25, 0.9836], ["Se", "2e", 0.2521, 0.25, 0.2946], ["Se", "2e", 0.5859, 0.25, 0.9066], ["Se", "2e", 0.6128, 0.25, 0.4397], ["Se", "2e", 0.7589, 0.25, 0.2428], ["Se", "2e", 0.975, 0.25, 0.6204]], "relaxed_in": "r²SCAN+rVV10", "starting_structure": "a calculated one from the Alexandria database"}, "ground_state": {"method": "r²SCAN+rVV10", "program": "dft", "energy_above_hull_meV_per_atom": 23, "magnetic_order": "none"}, "notes_on_the_results": {"notes": ["Where the gap without exact exchange is narrow or closed, as it is here, HSE06's electronic permittivity can be far off. In our test on PbS, as HSE06 relaxed it, it was 24% too low.", "Spin–orbit coupling may invert the bands, and these values, which leave it out, could then be far off."]}, "run_times": {"this_property": ["HSE06 single point (20 atoms, 18 k-points): 47 s on 16 vCPUs (AMD EPYC).", "HSE06 DFPT permittivity and Born charges with their ground state (20 atoms, 18 k-points, further k-points of its own for the field's response): 28 min on 32 vCPUs (Intel Xeon).", "Together these used 15 vCPU-hours."]}}